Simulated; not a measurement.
{"formula": "Ca4PdGa", "space_group": "C2/c", "property": "plasma frequency and Fermi velocity", "method": {"name": "r²SCAN", "program": "The DFT code and BoltzTraP2 26.3.1", "known_error": "In our tests on 28 metals, its plasma frequencies missed the measured ones by 13% in the median and were mostly too high, most of all in the magnets Fe and FeSn, at 1.7 and 2.6 times the measured."}, "notes": ["BoltzTraP2 interpolated the bands from 10056 irreducible k-points. The sums over the Fermi surface are at 300 K, without spin–orbit coupling. The plasma frequency is Drude's, unscreened. All electrons are taken to have one mean free path λ, which isn't calculated. Correlations that make electrons heavier are left out.", "These are the figures of the magnetic order that is given, and can change much with that order."], "caution": "The crystal's structure or ground state is in some doubt; see the notes after the results.", "structure": {"cell": {"a": 9.358, "b": 13.882, "c": 6.498, "beta": 121.64}, "sites": [["Ca", "8f", 0.1252, 0.1786, 0.0899], ["Ca", "8f", 0.2022, 0.4408, 0.2762], ["Pd", "4e", 0, 0.0043, 0.25], ["Ga", "4e", 0, 0.6359, 0.25]], "relaxed_in": "r²SCAN", "starting_structure": "a calculated one from the Alexandria database"}, "values": {"plasma_frequency_eV": 2.32, "rms_fermi_velocity_1e5_m_per_s": 3.2, "resistivity_times_mean_free_path_1e-16_ohm_m2": 32.3, "lowest_plasma_frequency_eV": 2.23, "highest_plasma_frequency_eV": 2.42, "resistivity_times_mean_free_path_along_best_axis_1e-16_ohm_m2": 31.7, "resistivity_times_mean_free_path_along_worst_axis_1e-16_ohm_m2": 33.0, "spin_polarisation_of_current_percent": 2}, "ground_state": {"method": "r²SCAN", "program": "dft", "energy_above_hull_meV_per_atom": 49, "magnetic_order": "ferromagnetic", "kind_of_order_is_decided_in_this_method": false}, "notes_on_the_results": {"notes": ["The plasma frequency is 2.42 eV at 4° from c, 2.30 along b and 2.23 at 4° from the normal to the bc plane, with a root mean square of 2.32.", "The resistivity times λ is 31.7 × 10⁻¹⁶ Ω m² at 13° from c, 32.1 along b and 33.0 at 13° from the normal to the bc plane, with a harmonic mean of 32.3.", "The mean plasma frequency is 1.66 eV for the majority spin and 1.62 eV for the minority spin, which add in squares. In these sums the two spins have 0.31 and 0.29 states per eV and atom, with root-mean-square velocities of 3.17 and 3.22 × 10⁵ m/s. With one relaxation time, the current's spin polarisation is 2%, in favour of the majority spin.", "The remaining notes are on the crystal's structure and ground state.", "The magnetic order is undecided, since no order with opposed spins was tried. DFT often gives a metal weak moments that the real one lacks, so this one's may not be real."]}, "run_times": {"this_property": ["r²SCAN single point with band energies, 28 runs (12 atoms, 288 k-points, spin-polarised): from 38 s (bands at 72 k-points) to 2.4 min (bands at 773 k-points) on 16 vCPUs (AMD EPYC), summing to 46 min.", "BoltzTraP2, band interpolation and Boltzmann transport, 4 runs (12 atoms): from 3 s (14 bands, 72 irreducible k-points) to 8 s (15 bands, 1,268 irreducible k-points) on 4 vCPUs (Intel Xeon), summing to 19 s.", "BoltzTraP2, band interpolation and Boltzmann transport, 2 runs (12 atoms, 15 bands): 90 s (3,568 irreducible k-points) and 5.2 min (10,056 irreducible k-points) on 32 vCPUs (AMD EPYC).", "Together these used 16 vCPU-hours."]}}